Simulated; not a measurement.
{"formula": "HfCrCo", "space_group": "Imma", "property": "a calculation that gave no result", "of": {"calculation": "magnetocrystalline anisotropy", "settings": {"functional": "r2SCAN", "self-consistent": false}}, "method": {"name": "magnetocrystalline anisotropy, for the crystal as relaxed in r²SCAN", "program": "dft"}, "notes": ["The remaining notes are on the crystal's structure and ground state.", "r²SCAN puts the magnetic metals Cr, Fe and Co too low in energy beside many of their compounds, so one that has been made can seem unstable, most of all where that element is among its competing phases.", "r²SCAN can give a metal moments that are too large, or that the real one lacks, and can choose the wrong order."], "structure": {"cell": {"a": 4.747, "b": 5.088, "c": 7.168}, "sites": [["Hf", "4e", 0, 0.25, 0.6226], ["Cr", "4c", 0.25, 0.25, 0.25], ["Co", "4a", 0, 0, 0]], "relaxed_in": "r²SCAN", "starting_structure": "a calculated one from the Alexandria database"}, "ground_state": {"method": "r²SCAN", "program": "dft", "energy_above_hull_meV_per_atom": 169, "magnetic_order": "antiferromagnetic"}, "notes_on_the_results": {"notes": ["The anisotropy is not settled, since spin–orbit coupling cants the spins or mixes the levels too strongly for second variation to hold. Second variation gives K = 29.34 MJ/m³, which isn't given as a value. Spin–orbit coupling is added to the collinear state by second variation. In r²SCAN the spin moments within atomic spheres are Cr ±2.24 μB. The finest k-mesh has 3,840 points, with 59 empty bands and a smearing of 0.1 eV."]}, "run_times": {"this_calculation": ["r²SCAN single point with force-theorem magnetic anisotropy, 2 runs (6 atoms, 480 k-points, spin-polarised): 33 s and 1.8 min (3,840-point k-mesh for the non-self-consistent bands) on 16 vCPUs.", "pymatgen, Ewald sums of magnetic dipoles: 1 s on 4 vCPUs (Intel Xeon).", "Together these used 37 vCPU-minutes."]}}